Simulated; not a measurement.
{"formula": "C2H6N3O4PS", "space_group": "Cc", "property": "electric field gradients and quadrupole couplings", "method": {"name": "r²SCAN+rVV10", "program": "dft", "known_error": "In our tests on 74 crystals, 83 quadrupole couplings of various elements lay typically 10% from the measured ones, and within 25% four times in five, though small ones can be far off."}, "notes": ["The gradients are for atoms at rest. Vzz is the tensor's principal value of largest size. A coupling is the size of eQVzz/h, for the isotope's tabulated quadrupole moment Q (Stone, IAEA, INDC(NDS)-0833, 2021). A site's number counts its element's sites in the structure's order.", "Our tests had no ²H, and no ¹⁴N in a molecule. Where water or a CH₃, NH₃ or NH₄ group turns, a measured coupling is an average, and can be far smaller.", "The remaining notes are on the crystal's structure and ground state.", "In a crystal of molecules, the gap in r²SCAN+rVV10 was typically 35 to 45% narrower than by G₀W₀ in our tests."], "caution": "Some of these results are doubtful; see the notes after them.", "values": {"sites": {"C1": {"Vzz_1e21_V_per_m2": 1.71, "asymmetry": 0.8}, "C2": {"Vzz_1e21_V_per_m2": -2.7, "asymmetry": 0.01}, "H1": {"Vzz_1e21_V_per_m2": 1.68, "asymmetry": 0.14, "isotope": "2H", "quadrupole_coupling_size_MHz": 0.116, "highest_NQR_line_MHz": 0.091}, "H2": {"Vzz_1e21_V_per_m2": 3.33, "asymmetry": 0.15, "isotope": "2H", "quadrupole_coupling_size_MHz": 0.23, "highest_NQR_line_MHz": 0.181}, "H3": {"Vzz_1e21_V_per_m2": 2.65, "asymmetry": 0.08, "isotope": "2H", "quadrupole_coupling_size_MHz": 0.183, "highest_NQR_line_MHz": 0.141}, "H4": {"Vzz_1e21_V_per_m2": 2.3, "asymmetry": 0.21, "isotope": "2H", "quadrupole_coupling_size_MHz": 0.159, "highest_NQR_line_MHz": 0.128}, "H5": {"Vzz_1e21_V_per_m2": 2.56, "asymmetry": 0.22, "isotope": "2H", "quadrupole_coupling_size_MHz": 0.177, "highest_NQR_line_MHz": 0.142}, "H6": {"Vzz_1e21_V_per_m2": 2.08, "asymmetry": 0.14, "isotope": "2H", "quadrupole_coupling_size_MHz": 0.144, "highest_NQR_line_MHz": 0.113}, "P": {"Vzz_1e21_V_per_m2": -2.83, "asymmetry": 0.88}, "O1": {"Vzz_1e21_V_per_m2": 8.26, "asymmetry": 0.3, "isotope": "17O", "quadrupole_coupling_size_MHz": 5.11, "highest_NQR_line_MHz": 1.51}, "O2": {"Vzz_1e21_V_per_m2": 8.17, "asymmetry": 0.19, "isotope": "17O", "quadrupole_coupling_size_MHz": 5.06, "highest_NQR_line_MHz": 1.51}, "O3": {"Vzz_1e21_V_per_m2": 10.7, "asymmetry": 0.77, "isotope": "17O", "quadrupole_coupling_size_MHz": 6.65, "highest_NQR_line_MHz": 1.83}, "O4": {"Vzz_1e21_V_per_m2": 10.9, "asymmetry": 0.86, "isotope": "17O", "quadrupole_coupling_size_MHz": 6.77, "highest_NQR_line_MHz": 1.83}, "N1": {"Vzz_1e21_V_per_m2": -7.44, "asymmetry": 0.93, "Vzz_axis": "at 88° to the line to its nearest atom, an H", "isotope": "14N", "quadrupole_coupling_size_MHz": 3.68, "highest_NQR_line_MHz": 3.61}, "N2": {"Vzz_1e21_V_per_m2": -9.31, "asymmetry": 0.57, "Vzz_axis": "at 39° to its shortest bond (to C)", "isotope": "14N", "quadrupole_coupling_size_MHz": 4.6, "highest_NQR_line_MHz": 4.1}, "N3": {"Vzz_1e21_V_per_m2": -6.18, "asymmetry": 0.68, "Vzz_axis": "at 88° to the line to its nearest atom, an H", "isotope": "14N", "quadrupole_coupling_size_MHz": 3.06, "highest_NQR_line_MHz": 2.81}, "S": {"Vzz_1e21_V_per_m2": 18.3, "asymmetry": 0.7, "isotope": "33S", "quadrupole_coupling_size_MHz": 30.7, "highest_NQR_line_MHz": 16.6}}}, "structure": {"cell": {"a": 4.378, "b": 21.835, "c": 7.446, "beta": 95.41}, "sites": [["C", "4a", 0, 0.1304, 0], ["C", "4a", 0.0764, 0.2389, 0.0484], ["H", "4a", 0.0105, 0.1014, 0.5432], ["H", "4a", 0.0513, 0.0604, 0.8309], ["H", "4a", 0.1274, 0.2874, 0.0408], ["H", "4a", 0.3132, 0.3703, 0.7559], ["H", "4a", 0.3559, 0.4587, 0.5196], ["H", "4a", 0.4189, 0.0216, 0.2331], ["P", "4a", 0.4742, 0.0638, 0.5011], ["O", "4a", 0.1209, 0.4892, 0.1083], ["O", "4a", 0.2078, 0.3875, 0.9592], ["O", "4a", 0.225, 0.093, 0.6121], ["O", "4a", 0.2876, 0.0429, 0.3212], ["N", "4a", 0.4023, 0.3463, 0.6512], ["N", "4a", 0.4448, 0.2853, 0.6788], ["N", "4a", 0.4739, 0.4269, 0.4496], ["S", "4a", 0.163, 0.1884, 0.8803]], "relaxed_in": "r²SCAN+rVV10", "starting_structure": "a measured one from the Crystallography Open Database"}, "ground_state": {"method": "r²SCAN+rVV10", "program": "dft", "energy_above_hull_meV_per_atom": 142, "magnetic_order": "none"}, "notes_on_the_results": {"notes": ["By Löwdin's projections, N1's p orbital along the axis of Vzz holds 1.53 electrons, and the two across it 1.18 each on average; N2's p orbital along the axis of Vzz holds 1.54 electrons, and the two across it 1.10 each on average; N3's p orbital along the axis of Vzz holds 1.58 electrons, and the two across it 1.30 each on average. These counts move charge from anions to cations, so they compare only between sites with like neighbours, and to about 0.03 electron. In our tests such counts followed large changes of a gradient, but not always those of about 10%.", "Where the asymmetry is near 1, Vzz's sign and axis say little."]}, "run_times": {"this_property": ["r²SCAN+rVV10 single point with electric field gradients (34 atoms, 135 k-points): 17 s on 16 vCPUs (AMD EPYC).", "r²SCAN+rVV10 single point (34 atoms, 135 k-points): 26 s on 16 vCPUs (AMD EPYC).", "Together these used 11 vCPU-minutes."]}}